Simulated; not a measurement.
{"formula": "CsTlAg2F6", "space_group": "R3", "property": "effective masses", "method": {"name": "r²SCAN without spin–orbit coupling or phonons, as the bare bands' conductivity masses, averaged over each edge's carriers at 300 K", "program": "The DFT code and BoltzTraP2 26.3.1"}, "notes": ["A carrier's mass is the harmonic mean over directions.", "The distance to the next band is the least at one k-point, among the states within 0.1 eV of the edge.", "Spin–orbit coupling on its heavy atoms can change the masses markedly.", "Coordinates of k are in the reciprocal axes of the conventional cell.", "The remaining notes are on the crystal's structure and ground state.", "r²SCAN puts Cu's and Ag's filled d levels too high, so such a compound's gap is typically 1 to 2 eV too narrow, and can close."], "caution": "Some of these results are doubtful; see the notes after them.", "values": {"electron_mass_mₑ": 0.57, "electron_masses_by_direction_mₑ": {"in the ab plane": 0.56, "along c": 0.61}, "electron_density_of_states_mass_mₑ": 0.56, "effective_density_of_conduction_states_at_300_K_per_cm3": 1.1e+19, "conduction_bottom_at": "Γ", "distance_to_the_next_conduction_band_eV": 3.6, "hole_mass_mₑ": 7.1, "hole_masses_by_direction_mₑ": {"in the ab plane": 7.3, "along c": 6.7}, "hole_density_of_states_mass_mₑ": 20, "effective_density_of_valence_states_at_300_K_per_cm3": 2.2e+21, "valence_top_at": "zone-boundary point k = (0, 0.5, 1)", "distance_to_the_next_valence_band_eV": 0.0}, "structure": {"cell": {"a": 6.202, "c": 16.76}, "sites": [["Cs", "3a", 0, 0, 0], ["Tl", "3a", 0, 0, 0.4668], ["Ag", "3a", 0, 0, 0.2646], ["Ag", "3a", 0, 0, 0.7895], ["F", "9b", 0.0336, 0.3563, 0.1974], ["F", "9b", 0.0339, 0.5634, 0.0457]], "relaxed_in": "r²SCAN", "starting_structure": "a calculated one from the Alexandria database"}, "ground_state": {"method": "r²SCAN", "program": "dft", "energy_above_hull_meV_per_atom": 60, "magnetic_order": "none"}, "notes_on_the_results": {"notes": ["The valence band comes within 0.02 eV of its top at Γ too.", "The gap of these bands, 1.10 eV, is well under HSE06's with spin–orbit coupling, 2.45, so their edges may be other states than the real ones, or have other shapes."], "on_the_method": {"known_error": "We have no test on bands as narrow as its holes', whose masses depend strongly on the functional, and whose real carriers often hop as small polarons."}}, "run_times": {"this_property": ["r²SCAN single point with band energies, 3 runs (10 atoms, 4×4×4 k-mesh): from 13 s (bands at 1 k-point) to 37 s (bands at 83 k-points) on 4 vCPUs (Intel Xeon), summing to 85 s.", "r²SCAN single point with band energies, 3 runs (10 atoms, 4×4×4 k-mesh): from 11 s to 23 s (both of those: bands at 320 k-points) on 16 vCPUs (Intel Xeon), summing to 47 s.", "BoltzTraP2, band interpolation and Boltzmann transport (10 atoms, 4 bands, 405 irreducible k-points): 5 s on 4 vCPUs (Intel Xeon).", "Together these used 19 vCPU-minutes."]}}